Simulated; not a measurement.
{"material": "amorphous Nb₀.₆Zr₀.₄O₁.₆₇N₀.₄₂ on 4H-SiC", "family": "amorphous insulators on GaN and silicon carbide", "design": {"channel": "4H-SiC", "host": "Nb", "guest": "Zr", "share": 0.4, "nitrogen": 0.2}, "what": "one cell of amorphous Nb₀.₆Zr₀.₄O₁.₆₇N₀.₄₂", "formula": "Nb20Zr13N14O55", "method": "Quenched from the melt with the learned potential PET-MAD, which also gave the vibrations, and relaxed with its cell in r²SCAN (our DFT code). The gap with vibrations is from one snapshot, so its difference from the gap at rest is noisy. A gap is at Γ. It passes over one filled level for every 20 anions, and up to as many empty ones that are spread over fewer than ten atoms. The optical permittivity is from r²SCAN in VASP.", "check_against_measurements": {"summary": "Barriers for holes were compared with 18 photoemission values from three groups, mostly of simple oxides on GaN. A change of insulator within one group's values was 0.63 eV off, against 1.03 eV for predicting no change, but among the metal oxides alone it was hardly better than predicting no change. Barriers for electrons failed the same check (1.6 eV off, no better than no change), and oxynitrides, the interface's own dipole and the other properties are unchecked.", "properties": {"barrier for holes": {"bar": "missed, with an error in a change of 0.63 eV, where 0.5 was allowed and predicting no change gives 1.03", "least_change_taken_as_resolved": "0.65 eV"}}, "failed": {"barrier for electrons": "an error in a change of 1.63 eV, against a bar of 0.50 and 1.60 for predicting no change"}}, "known_limit": "Against 12 measured cases on GaN and SiC, ten of this method's conduction edges were within about 0.8 eV, as often high as low. MgO's was about 3 eV too low, and that of an oxide of Al and Ti 1.5 eV too high. So a change in the barrier for electrons between insulators was no better than predicting none.", "caveats": ["By our own rule, a cell is partly crystallised if its cations' strongest Bragg peak is over half a perfect crystal's. Glassy ones have 0.15 to 0.4 of it, and some lie between.", "The hybrid's gaps of these glasses can miss those of real films by about 2 eV either way. Silica's is 9.9 eV against a measured 8.9 (Afanas'ev and Stesmans, 2000), and MgO's barriers on GaN are 2.3 eV for holes and 0.1 for electrons, against a measured 1.2 and 2.8 (Supardan and colleagues, 2019)."], "quench_ps": 14.1, "partly_crystallised": false, "gap_ev": {"r2scan": 2.605, "hse06": 3.403, "dielectric_dependent_pbe0": 3.65, "dielectric_dependent_pbe0_with_vibrations": 3.229}, "cations": {"Nb": {"anions_around": 5.6, "median_bond_angstrom": 1.988}, "Zr": {"anions_around": 6.692, "median_bond_angstrom": 2.158}}, "largest_force_left_ev_angstrom": 0.179, "structure_from_learned_potential": {"lattice_angstrom": [[11.425, 0.0, 0.0], [0.0, 11.425, 0.0], [0.0, 0.0, 11.425]], "sites_fractional": [["O", 0.2852, 0.2286, 0.2087], ["O", 0.8567, 0.2536, 0.1127], ["O", 0.0518, 0.9191, 0.6077], ["O", 0.2125, 0.7695, 0.7278], ["Nb", 0.5219, 0.2226, 0.6637], ["Zr", 0.2618, 0.409, 0.585], ["N", 0.2978, 0.5795, 0.6281], ["Zr", 0.3395, 0.3658, 0.8966], ["O", 0.0768, 0.9445, 0.8507], ["N", 0.6101, 0.2958, 0.51], ["Nb", 0.8969, 0.3813, 0.9982], ["O", 0.46, 0.2411, 0.8165], ["Zr", 0.8346, 0.8661, 0.2704], ["O", 0.4113, 0.3244, 0.5939], ["N", 0.5714, 0.5693, 0.0739], ["Nb", 0.2146, 0.1852, 0.362], ["Nb", 0.6093, 0.4914, 0.928], ["Nb", 0.1203, 0.812, 0.0964], ["N", 0.0804, 0.6687, 0.4895], ["Nb", 0.5702, 0.6808, 0.3904], ["O", 0.0774, 0.1839, 0.2253], ["O", 0.5898, 0.0521, 0.3735], ["O", 0.9606, 0.9082, 0.1124], ["Nb", 0.1995, 0.9318, 0.6728], ["O", 0.4871, 0.352, 0.0319], ["O", 0.8121, 0.3977, 0.5953], ["O", 0.4261, 0.9048, 0.2966], ["O", 0.2021, 0.3282, 0.4361], ["N", 0.8252, 0.5032, 0.0912], ["N", 0.9018, 0.2855, 0.8515], ["O", 0.1135, 0.5576, 0.2324], ["N", 0.4589, 0.74, 0.8328], ["N", 0.6961, 0.5117, 0.2857], ["Nb", 0.1181, 0.6468, 0.6443], ["N", 0.8475, 0.0507, 0.9251], ["O", 0.3478, 0.955, 0.8319], ["O", 0.8554, 0.1752, 0.4846], ["O", 0.7354, 0.9749, 0.1535], ["O", 0.1988, 0.0848, 0.7357], ["N", 0.6651, 0.7633, 0.2753], ["Zr", 0.9464, 0.0886, 0.136], ["Nb", 0.7143, 0.4197, 0.4592], ["Nb", 0.4736, 0.1766, 0.0372], ["Nb", 0.3632, 0.6168, 0.7816], ["O", 0.4961, 0.077, 0.6085], ["O", 0.0286, 0.6943, 0.0076], ["O", 0.8455, 0.8304, 0.8409], ["Zr", 0.5458, 0.9615, 0.1942], ["O", 0.2076, 0.9344, 0.0464], ["Nb", 0.926, 0.9695, 0.8014], ["Zr", 0.1411, 0.5405, 0.0407], ["O", 0.2316, 0.6925, 0.0849], ["O", 0.6252, 0.9311, 0.849], ["O", 0.8817, 0.0536, 0.6658], ["O", 0.0148, 0.2545, 0.6536], ["O", 0.7901, 0.7364, 0.0426], ["O", 0.6359, 0.5628, 0.4978], ["O", 0.5734, 0.8443, 0.0518], ["Zr", 0.9502, 0.0194, 0.4825], ["Nb", 0.7503, 0.1978, 0.8788], ["O", 0.6178, 0.139, 0.9681], ["O", 0.5249, 0.1506, 0.1898], ["O", 0.8582, 0.8787, 0.4402], ["Nb", 0.4825, 0.8825, 0.9053], ["O", 0.036, 0.3873, 0.1084], ["O", 0.4509, 0.6066, 0.3054], ["O", 0.472, 0.3516, 0.2984], ["O", 0.1116, 0.0819, 0.4354], ["Nb", 0.5691, 0.2235, 0.3582], ["Zr", 0.224, 0.0535, 0.912], ["O", 0.4362, 0.0086, 0.0443], ["O", 0.8927, 0.6931, 0.2706], ["O", 0.2873, 0.4407, 0.0985], ["O", 0.5205, 0.7983, 0.4878], ["O", 0.731, 0.5778, 0.8607], ["O", 0.0817, 0.139, 0.0126], ["Zr", 0.7396, 0.8975, 0.9881], ["O", 0.1579, 0.3601, 0.9423], ["N", 0.7102, 0.2898, 0.3074], ["Nb", 0.8546, 0.2398, 0.6306], ["N", 0.3046, 0.2023, 0.9843], ["Zr", 0.4481, 0.9657, 0.4611], ["O", 0.2494, 0.553, 0.8859], ["O", 0.9912, 0.4978, 0.9034], ["O", 0.2415, 0.3357, 0.7447], ["O", 0.8904, 0.4314, 0.3771], ["O", 0.9849, 0.6703, 0.743], ["Zr", 0.891, 0.659, 0.8922], ["Nb", 0.1687, 0.2615, 0.0958], ["Zr", 0.4431, 0.4724, 0.1831], ["Nb", 0.0459, 0.6648, 0.3271], ["O", 0.9152, 0.0333, 0.2976], ["Nb", 0.7096, 0.6232, 0.1615], ["O", 0.7106, 0.3544, 0.9494], ["O", 0.1111, 0.8048, 0.2657], ["N", 0.4736, 0.4899, 0.8268], ["O", 0.0907, 0.4766, 0.6509], ["O", 0.2992, 0.9257, 0.5485], ["Nb", 0.8232, 0.3925, 0.2383], ["O", 0.3599, 0.1261, 0.4065], ["Zr", 0.0661, 0.3643, 0.7835], ["N", 0.6983, 0.2084, 0.7251]]}, "structure_after_r2scan": {"lattice_angstrom": [[11.203, -0.057, -0.176], [-0.057, 11.512, 0.099], [-0.176, 0.099, 11.159]], "sites_fractional": [["O", 0.2934, 0.3027, 0.2267], ["O", 0.8786, 0.254, 0.1072], ["O", 0.0464, 0.9107, 0.6455], ["O", 0.2171, 0.7647, 0.7349], ["Nb", 0.529, 0.2144, 0.6553], ["Zr", 0.2834, 0.4221, 0.5833], ["N", 0.3126, 0.595, 0.6214], ["Zr", 0.3345, 0.3651, 0.8879], ["O", 0.0979, 0.9029, 0.9233], ["N", 0.6184, 0.254, 0.5099], ["Nb", 0.8966, 0.3855, 0.9921], ["O", 0.4754, 0.2366, 0.8341], ["Zr", 0.8625, 0.8584, 0.2745], ["O", 0.4433, 0.3525, 0.6084], ["N", 0.5699, 0.5585, 0.0924], ["Nb", 0.2096, 0.1914, 0.3709], ["Nb", 0.6094, 0.4815, 0.9455], ["Nb", 0.1089, 0.8226, 0.0893], ["N", 0.0896, 0.6719, 0.4727], ["Nb", 0.5127, 0.7114, 0.3689], ["O", 0.0957, 0.1959, 0.2341], ["O", 0.5873, 0.0298, 0.3707], ["O", 0.9352, 0.9122, 0.0987], ["Nb", 0.2092, 0.9253, 0.6988], ["O", 0.4963, 0.3474, 0.0452], ["O", 0.7787, 0.4056, 0.5548], ["O", 0.4341, 0.8656, 0.2945], ["O", 0.218, 0.333, 0.4457], ["N", 0.817, 0.4908, 0.0974], ["N", 0.8976, 0.2913, 0.8436], ["O", 0.1422, 0.5742, 0.2145], ["N", 0.4596, 0.7587, 0.8229], ["N", 0.7207, 0.4996, 0.3086], ["Nb", 0.1175, 0.6496, 0.6339], ["N", 0.8709, 0.0609, 0.9343], ["O", 0.3353, 0.9692, 0.8213], ["O", 0.8348, 0.1445, 0.48], ["O", 0.7318, 0.9605, 0.1726], ["O", 0.1308, 0.0646, 0.7892], ["N", 0.6476, 0.7475, 0.2782], ["Zr", 0.9596, 0.0914, 0.1373], ["Nb", 0.645, 0.4376, 0.446], ["Nb", 0.4871, 0.1813, 0.0131], ["Nb", 0.3654, 0.6263, 0.7804], ["O", 0.4769, 0.07, 0.6101], ["O", 0.007, 0.6863, 0.0107], ["O", 0.8726, 0.8451, 0.8498], ["Zr", 0.5456, 0.9583, 0.1892], ["O", 0.199, 0.9577, 0.1228], ["Nb", 0.9667, 0.9865, 0.8138], ["Zr", 0.1387, 0.5573, 0.0207], ["O", 0.2257, 0.717, 0.0544], ["O", 0.6456, 0.9288, 0.8318], ["O", 0.8949, 0.0662, 0.6827], ["O", 0.9821, 0.279, 0.6223], ["O", 0.7719, 0.7317, 0.0394], ["O", 0.5684, 0.5732, 0.4796], ["O", 0.5745, 0.858, 0.0394], ["Zr", 0.9543, 0.0134, 0.5018], ["Nb", 0.7613, 0.1897, 0.8799], ["O", 0.6375, 0.1059, 0.9768], ["O", 0.5251, 0.1454, 0.1823], ["O", 0.8689, 0.8723, 0.4495], ["Nb", 0.4954, 0.8989, 0.8862], ["O", 0.0472, 0.4018, 0.1014], ["O", 0.4141, 0.5964, 0.2889], ["O", 0.5176, 0.3597, 0.3253], ["O", 0.1137, 0.1016, 0.4672], ["Nb", 0.6018, 0.2003, 0.3436], ["Zr", 0.2315, 0.0401, 0.9627], ["O", 0.4223, 0.0128, 0.0265], ["O", 0.8724, 0.6749, 0.2672], ["O", 0.2899, 0.4476, 0.0616], ["O", 0.4996, 0.8031, 0.5064], ["O", 0.7297, 0.5664, 0.8667], ["O", 0.093, 0.1452, 0.0253], ["Zr", 0.7553, 0.908, 0.9902], ["O", 0.1502, 0.3471, 0.9242], ["N", 0.7436, 0.2628, 0.2979], ["Nb", 0.8182, 0.2447, 0.6033], ["N", 0.3108, 0.2084, 0.9981], ["Zr", 0.4376, 0.962, 0.4649], ["O", 0.233, 0.5545, 0.8603], ["O", 0.9871, 0.5003, 0.8913], ["O", 0.2425, 0.3263, 0.7291], ["O", 0.9643, 0.4615, 0.3422], ["O", 0.9779, 0.669, 0.7234], ["Zr", 0.8856, 0.6665, 0.8759], ["Nb", 0.1793, 0.2843, 0.0975], ["Zr", 0.4266, 0.4523, 0.1918], ["Nb", 0.0329, 0.623, 0.3185], ["O", 0.9473, 0.0221, 0.3023], ["Nb", 0.7127, 0.6296, 0.1676], ["O", 0.7083, 0.3374, 0.9516], ["O", 0.0548, 0.7909, 0.2505], ["N", 0.4696, 0.4955, 0.8415], ["O", 0.1032, 0.4829, 0.6366], ["O", 0.2824, 0.9355, 0.557], ["Nb", 0.8415, 0.3947, 0.2493], ["O", 0.3491, 0.1054, 0.3777], ["Zr", 0.0582, 0.3623, 0.7625], ["N", 0.6939, 0.1939, 0.723]]}, "run_times": ["r²SCAN and HSE06 on the channel's crystal in our DFT code (8 atoms): 8 s on 16 vCPUs (Intel Xeon).", "melt, quench and vibrations of the glass with PET-MAD, 6 runs (102 atoms): 4,141 to 4,294 s each on 4 vCPUs (AMD EPYC).", "r²SCAN relaxation of the glass in our DFT code, 6 runs (102 atoms): 240 to 1,020 s each on 16 vCPUs (Intel Xeon).", "levels of the glass in our DFT code, once with HSE06 and twice with dielectric-dependent PBE0, 6 runs (102 atoms): 253 to 1,214 s each on 16 vCPUs (AMD EPYC, Intel Xeon).", "melt and quench of the insulator on the channel with PET-MAD, 10 runs (272 atoms): 1,066 to 2,393 s each on 16 vCPUs (AMD EPYC, Intel Xeon).", "r²SCAN relaxation of the stack in our DFT code, 10 runs (368 atoms): 177 to 637 s each on 16 vCPUs (AMD EPYC, Intel Xeon)."]}